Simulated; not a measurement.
{"material": "amorphous C₇₄H₂₆ at 1.792 g/cm³", "family": "covalent amorphous films", "design": {"base": "C", "second": "H", "second_percent": 26, "third": null, "third_percent": 0, "fourth": null, "fourth_percent": 0, "packing": 62}, "nominal_atomic_percent": {"C": 74.0, "H": 26.0}, "method": "One cell of this glass, which learned potentials quenched from the melt and DFT then relaxed. One cell's values scatter about the glass's. Springs hindered gas molecules from forming while it was hot, and where there is Si they also hinder any O from bonding to C or H. The density is an input. So fast a quench leaves far more dangling bonds than a real film has, and the composition may really crystallise or unmix. VASP then calculated the cells in r²SCAN+rVV10 at one k-point, without spin. A cell counts as relaxed if no force is over 0.15 eV/Å. A learned potential proposes how the ions follow a strain or a field, and directions in which it slides are pinned. That can leave one cell's modulus a fifth too high. The moduli are Voigt's averages, an upper bound. Neighbours are counted within 0.4 Å of the sum of their covalent radii but not across four-membered rings, and their means are over the atoms other than hydrogen. The mean bond length averages each kind of bond's median, and leaves out bonds to hydrogen. The formation energy is from the elements' crystals and molecules, whose runs had their own cutoff and k-meshes, with no correction. The electrons' responses are plain r²SCAN's. The spectrum is of independent electrons on a finer mesh, with the empty bands raised by HSE06's shift. The index is at 633 nm, from ε∞ in a finite field, with that spectrum's dispersion. A defect's absorption can pull a cell's index below √ε∞.", "check_against_measurements": {"summary": "Against measurements on deposited films, at their measured densities, this method's mean error, and its root-mean-square error in a change, were: Young's modulus 15% high and 31% (9 cases, and 4 with no value); index 31% high and 76% (10 cases, and 7 with no value); dielectric constant κ 4% low and 23% (13 cases, and 1 with no value). Over amorphous materials of all sorts, they were 1% high and 2% for 50 bond lengths, and 1% high and 13% for 53 coordination numbers. The index did no better than predicting no change. No formation energy or thermal conductivity was compared.", "properties": {"Young's modulus": {"bar": "missed, with an error in a change of 31%, against a bar of 22% and 143% for predicting no change", "least_change_taken_as_resolved": "37%"}, "dielectric constant κ": {"bar": "missed, with an error in a change of 23%, against a bar of 15% and 40% for predicting no change", "least_change_taken_as_resolved": "27%"}, "mean bond length": {"bar": "missed, with an error in a change of 2.7% among films, against a bar of 2% and 22% for predicting no change", "least_change_taken_as_resolved": "4%"}, "mean coordination number": {"bar": "missed, with an error in a change of 13% (15% among films), against a bar of 10% and 69% for predicting no change", "least_change_taken_as_resolved": "17%"}}, "failed": {"refractive index": "an error in a change of 76%, against a bar of 3.5% and 18% for predicting no change"}}, "atoms_in_the_cell": {"C": 91, "H": 32}, "density_g_per_cm3": 1.792, "youngs_modulus_gpa": 147.367, "mean_coordination": 3.077, "mean_bond_length_angstrom": 1.431, "formation_energy_ev_per_atom": 0.289, "pressure_gpa": -1.458, "bulk_modulus_gpa": 91.908, "shear_modulus_gpa": 59.771, "hse06_gap_between_levels_at_gamma_ev": 0.221, "failures": ["It gave no response to a field. Its gap in r²SCAN is under 0.25 eV, which is too narrow for a finite field."], "structure_from_the_learned_potential": {"cubic_cell_side_angstrom": 10.14, "positions_angstrom": {"C": [[4.018, 4.089, 2.076], [9.756, 7.722, 7.731], [2.41, 7.877, 6.644], [5.163, 7.509, 9.486], [6.098, 5.985, 0.898], [1.935, 1.54, 6.458], [5.415, 7.19, 0.678], [6.406, 5.161, 9.933], [8.306, 6.927, 3.783], [8.92, 8.886, 7.991], [8.884, 2.287, 3.864], [8.046, 5.522, 7.209], [0.029, 4.101, 2.729], [1.372, 2.007, 0.463], [5.446, 8.662, 2.741], [2.355, 0.248, 6.795], [4.679, 6.898, 7.182], [2.081, 6.35, 4.75], [7.027, 1.197, 2.82], [7.829, 1.039, 8.268], [6.822, 5.129, 4.689], [9.441, 2.61, 7.363], [6.391, 3.724, 10.108], [0.841, 1.641, 5.48], [6.139, 9.648, 9.26], [4.607, 3.509, 4.398], [6.066, 5.114, 3.353], [3.292, 2.562, 8.202], [1.097, 5.065, 2.937], [6.635, 5.841, 2.298], [3.255, 8.111, 1.623], [7.712, 0.55, 5.058], [0.014, 0.532, 9.14], [0.712, 9.222, 5.417], [9.86, 8.167, 5.232], [0.784, 4.246, 8.942], [6.179, 5.511, 8.574], [5.388, 6.636, 8.405], [8.18, 3.12, 1.686], [7.745, 6.695, 2.492], [3.634, 7.932, 7.298], [4.774, 8.001, 1.739], [1.741, 5.955, 1.984], [6.931, 0.29, 3.879], [1.576, 5.128, 4.258], [8.012, 2.328, 7.755], [1.759, 9.13, 6.314], [8.014, 2.179, 2.774], [10.051, 3.081, 3.709], [0.219, 3.033, 8.537], [2.024, 6.546, 6.125], [7.198, 2.907, 0.675], [9.295, 7.918, 3.989], [6.512, 0.555, 8.459], [3.518, 1.256, 8.617], [0.798, 0.341, 4.604], [6.775, 4.779, 7.272], [9.65, 1.955, 6.17], [1.75, 5.636, 0.617], [2.476, 7.102, 2.48], [0.235, 1.918, 9.64], [4.98, 8.882, 9.047], [8.388, 7.436, 1.373], [4.984, 6.225, 6.05], [7.859, 6.167, 4.861], [5.257, 3.098, 9.495], [2.531, 7.322, 3.825], [2.01, 4.041, 6.458], [2.396, 2.757, 7.077], [5.119, 3.756, 5.766], [4.146, 3.548, 8.842], [9.472, 7.346, 6.326], [8.626, 1.593, 5.095], [0.904, 2.871, 4.659], [3.274, 0.137, 7.853], [6.072, 9.342, 3.574], [9.174, 4.096, 1.723], [1.581, 4.0, 5.112], [1.957, 3.182, 0.814], [1.496, 4.364, 0.092], [3.957, 9.06, 8.091], [6.929, 3.199, 7.236], [8.464, 6.323, 6.145], [0.906, 5.524, 8.118], [3.017, 3.199, 1.864], [9.013, 0.084, 8.536], [4.915, 4.213, 3.27], [5.909, 5.062, 5.969], [0.237, 6.755, 8.534], [6.009, 2.726, 6.375], [1.731, 5.395, 6.994]], "H": [[9.624, 8.513, 3.151], [7.58, 10.061, 5.923], [8.068, 7.106, 0.39], [0.031, 0.394, 3.842], [5.932, 1.696, 6.071], [1.769, 0.34, 4.091], [3.035, 8.207, 4.193], [3.937, 4.599, 8.697], [4.221, 3.823, 6.386], [9.211, 4.818, 0.921], [1.684, 1.081, 0.936], [2.964, 9.105, 1.973], [8.016, 8.784, 7.397], [6.324, 1.052, 2.018], [4.051, 1.08, 9.535], [5.74, 1.012, 7.867], [2.932, 2.355, 2.546], [0.83, 9.966, 9.245], [5.344, 2.037, 9.608], [9.464, 2.176, 0.071], [4.134, 4.876, 1.344], [9.474, 7.328, 1.446], [4.495, 6.486, 5.121], [7.354, 4.153, 4.724], [8.187, 8.512, 1.45], [6.868, 9.226, 9.944], [1.949, 6.439, 10.064], [3.806, 2.782, 4.343], [6.912, 1.871, 0.577], [2.986, 8.034, 0.571], [8.604, 5.541, 8.125], [0.032, 6.842, 9.594]]}}, "structure_relaxed_by_dft": {"cubic_cell_side_angstrom": 10.14, "positions_angstrom": {"C": [[4.019, 4.088, 2.101], [9.764, 7.724, 7.705], [2.391, 7.886, 6.664], [5.136, 7.47, 9.485], [6.124, 5.974, 0.898], [1.92, 1.557, 6.475], [5.398, 7.162, 0.688], [6.434, 5.166, 9.92], [8.344, 6.903, 3.767], [8.995, 8.893, 7.91], [8.875, 2.296, 3.874], [8.101, 5.472, 7.2], [0.023, 4.119, 2.727], [1.326, 2.029, 0.511], [5.458, 8.624, 2.756], [2.357, 0.255, 6.812], [4.697, 6.922, 7.149], [2.083, 6.376, 4.736], [7.035, 1.164, 2.815], [7.839, 1.003, 8.32], [6.854, 5.095, 4.683], [9.428, 2.596, 7.386], [6.401, 3.73, 10.085], [0.828, 1.65, 5.486], [6.108, 9.627, 9.333], [4.572, 3.529, 4.427], [6.09, 5.085, 3.352], [3.275, 2.573, 8.215], [1.112, 5.081, 2.915], [6.655, 5.804, 2.291], [3.234, 8.154, 1.606], [7.679, 0.572, 5.065], [0.028, 0.53, 9.162], [0.712, 9.228, 5.419], [9.894, 8.156, 5.209], [0.801, 4.251, 8.959], [6.191, 5.51, 8.548], [5.385, 6.624, 8.387], [8.168, 3.117, 1.696], [7.773, 6.664, 2.479], [3.628, 7.932, 7.291], [4.773, 8.007, 1.718], [1.76, 5.986, 1.975], [6.934, 0.275, 3.882], [1.581, 5.153, 4.239], [8.004, 2.281, 7.782], [1.753, 9.145, 6.342], [8.016, 2.165, 2.778], [10.041, 3.112, 3.722], [0.201, 3.046, 8.566], [1.961, 6.56, 6.125], [7.178, 2.905, 0.684], [9.313, 7.922, 3.968], [6.515, 0.471, 8.485], [3.516, 1.266, 8.638], [0.802, 0.352, 4.603], [6.794, 4.772, 7.273], [9.636, 1.952, 6.18], [1.767, 5.661, 0.604], [2.471, 7.136, 2.464], [0.197, 1.933, 9.667], [4.922, 8.853, 9.101], [8.391, 7.438, 1.354], [5.029, 6.257, 6.02], [7.927, 6.114, 4.841], [5.276, 3.109, 9.434], [2.518, 7.357, 3.83], [1.991, 4.07, 6.454], [2.363, 2.761, 7.095], [5.1, 3.788, 5.799], [4.123, 3.568, 8.849], [9.545, 7.287, 6.289], [8.608, 1.611, 5.102], [0.915, 2.885, 4.655], [3.282, 0.144, 7.865], [6.088, 9.27, 3.622], [9.155, 4.1, 1.726], [1.601, 4.015, 5.085], [1.955, 3.185, 0.838], [1.517, 4.38, 0.101], [3.944, 9.055, 8.115], [6.919, 3.175, 7.24], [8.55, 6.251, 6.118], [0.917, 5.53, 8.15], [3.051, 3.166, 1.851], [9.028, 0.061, 8.591], [4.927, 4.19, 3.28], [5.94, 5.066, 5.968], [0.234, 6.712, 8.54], [5.982, 2.728, 6.378], [1.719, 5.397, 6.975]], "H": [[9.608, 8.548, 3.137], [7.51, 10.102, 5.942], [8.073, 7.11, 0.366], [0.032, 0.398, 3.84], [5.857, 1.7, 6.067], [1.772, 0.358, 4.078], [3.011, 8.249, 4.206], [3.888, 4.621, 8.751], [4.229, 3.902, 6.452], [9.187, 4.814, 0.91], [1.632, 1.094, 0.982], [2.945, 9.154, 1.955], [8.24, 8.945, 7.126], [6.339, 1.01, 2.003], [4.016, 1.105, 9.582], [5.764, 0.86, 7.816], [3.014, 2.269, 2.473], [0.892, 10.009, 9.214], [5.407, 2.04, 9.44], [9.406, 2.159, 0.075], [4.077, 4.936, 1.428], [9.483, 7.374, 1.416], [4.533, 6.486, 5.083], [7.368, 4.113, 4.726], [8.143, 8.506, 1.446], [6.804, 9.226, 10.066], [1.927, 6.474, 10.048], [3.747, 2.824, 4.385], [6.885, 1.868, 0.592], [2.948, 8.085, 0.554], [8.64, 5.492, 8.133], [9.993, 6.696, 9.557]]}}, "run_times": ["melt and quenches on learned NEPs in LAMMPS, and an anneal on PET-MAD-S 1.6, 6 runs (123 atoms): 4,365 to 5,507 s each on 4 vCPUs (AMD EPYC, Intel Xeon).", "r²SCAN+rVV10 relaxation in VASP, 6 runs (123 atoms): 331 to 696 s each on 16 vCPUs (AMD EPYC, Intel Xeon).", "r²SCAN response to a field in VASP, with no result, 3 runs: 62 to 4,517 s each on 16 vCPUs (AMD EPYC, Intel Xeon).", "r²SCAN+rVV10 elastic constants in VASP, 6 runs (123 atoms): 693 to 1,086 s each on 16 vCPUs (AMD EPYC, Intel Xeon).", "HSE06 levels in VASP, 4 runs (123 atoms): 85 to 561 s each on 16 vCPUs (AMD EPYC, Intel Xeon).", "r²SCAN optical spectrum in VASP, 4 runs (123 atoms): 287 to 436 s each on 16 vCPUs (AMD EPYC, Intel Xeon).", "r²SCAN response to a field in VASP (123 atoms): 2,960 s on 16 vCPUs (AMD EPYC).", "a step, with no result: 6,063 s on 16 vCPUs (AMD EPYC)."]}